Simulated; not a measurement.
{"formula": "FeNi8Si2", "space_group": "Immm", "property": "plasma frequency and Fermi velocity", "method": {"name": "r²SCAN", "program": "The DFT code and BoltzTraP2 26.3.1", "known_error": "In our tests on 28 metals, its plasma frequencies missed the measured ones by 13% in the median and were mostly too high, most of all in the magnets Fe and FeSn, at 1.7 and 2.6 times the measured."}, "notes": ["BoltzTraP2 interpolated the bands from 7254 irreducible k-points. The sums over the Fermi surface are at 300 K, without spin–orbit coupling. The plasma frequency is Drude's, unscreened. All electrons are taken to have one mean free path λ, which isn't calculated. Correlations that make electrons heavier are left out.", "These are the figures of the magnetic order that is given, and can change much with that order.", "The remaining notes are on the crystal's structure and ground state.", "r²SCAN puts the magnetic metals Cr, Fe and Co too low in energy beside many of their compounds, so one that has been made can seem unstable, most of all where that element is among its competing phases.", "r²SCAN can give a metal moments that are too large, or that the real one lacks, and can choose the wrong order."], "values": {"plasma_frequency_eV": 2.59, "rms_fermi_velocity_1e5_m_per_s": 2.33, "resistivity_times_mean_free_path_1e-16_ohm_m2": 20.0, "lowest_plasma_frequency_eV": 2.43, "highest_plasma_frequency_eV": 2.82, "resistivity_times_mean_free_path_along_best_axis_1e-16_ohm_m2": 17.1, "resistivity_times_mean_free_path_along_worst_axis_1e-16_ohm_m2": 23.0}, "structure": {"cell": {"a": 3.639, "b": 6.256, "c": 10.575}, "sites": [["Fe", "2a", 0, 0, 0], ["Ni", "4h", 0, 0.1995, 0.5], ["Ni", "4j", 0.5, 0, 0.1481], ["Ni", "8l", 0, 0.2796, 0.1615], ["Si", "4i", 0, 0, 0.3094]], "relaxed_in": "r²SCAN", "starting_structure": "a calculated one from the Alexandria database"}, "ground_state": {"method": "r²SCAN", "program": "dft", "energy_above_hull_meV_per_atom": 56, "magnetic_order": "antiferromagnetic"}, "notes_on_the_results": {"notes": ["The plasma frequency is 2.82 eV along b, 2.50 along c and 2.43 along a, with a root mean square of 2.59. On their own k-mesh, these sums have 0.52 states per eV and atom at the Fermi level.", "The resistivity times λ is 17.1 × 10⁻¹⁶ Ω m² along b, 20.8 along c and 23.0 along a, with a harmonic mean of 20.0."]}, "run_times": {"this_property": ["r²SCAN single point with band energies, 60 runs (22 atoms, 360 k-points, spin-polarised): from 39 s (bands at 70 k-points) to 99 s (bands at 242 k-points) on 16 vCPUs (AMD EPYC), summing to 73 min.", "BoltzTraP2, band interpolation and Boltzmann transport, 5 runs (22 atoms, 26 bands): from 5 s (70 irreducible k-points) to 48 s (2,651 irreducible k-points) on 4 vCPUs (Intel Xeon), summing to 77 s.", "BoltzTraP2, band interpolation and Boltzmann transport (22 atoms, 26 bands, 7,254 irreducible k-points): 2.6 min on 32 vCPUs (AMD EPYC).", "Together these used 21 vCPU-hours."]}}